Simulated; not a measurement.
{"what": "The least recoil energy that knocks Cu off a surface, as in sputtering and in the ion step of plasma atomic layer etching", "surface": "bare Cu(100), then modified (added Cl: 8 in the cell, or 7.9 per nm²)", "kick": "It's given to the Cu atom, along the outward normal.", "series": "Other records change the material, its ending, the modifier, its coverage, the kicked atoms or the angle.", "method": "Born–Oppenheimer molecular dynamics in plane-wave PAW DFT, with r²SCAN in VASP, a cutoff of 400 eV and no dipole correction. It has a shifted 2×2 mesh, Gaussian smearing of 0.2 eV, whose free energy it follows, and the PAW files Cl and Cu.", "search": "The kicked atoms are given one common velocity, and the rest start still, at 0 K. Velocity Verlet moves them on VASP's forces, with no thermostat and a time step that keeps each move under about 0.1 Å. As bonds stretch, the electrons are solved again from spin-polarised starts, and a lower state is taken. A trial near the threshold then goes back to about where that state became the lower. The energy that it still gains is added to the outward motion of the kicked atoms and their ligands. A trial ends once the leading atom has turned back, or has come clear, with whatever it carries, by 2.5 Å more than the covalent radii's sum and at least 4 Å, or by 0.8 Å less once it's over the whole slab and pulled by under 0.2 eV/Å. One that does neither in 1.6 ps or 700 steps, or that nears the slab's next image, counts as not leaving. One that is clear counts as leaving if it has energy to spare. That is its kinetic energy along the normal, less the binding that remains and the numerical drift of the total energy, of which a hot molecule, or one with atoms that weren't kicked, is charged only its rise's share. The binding comes from the slab and the fragment calculated apart, each neutral and as it stands. Kicks are tried until one that takes it off and one that doesn't lie within 6%. That assumes that a stronger kick never does less, which can fail where the atom runs into others or can take them with it. Where that seemed likely, a weaker kick was tried too.", "limits": "This is one site and one direction, and counts only the first flight. What leaves is taken to be neutral, and the electrons stay in their lowest state that was found. Their total spin is free to change, which a real flight may be too quick for, and would then cost more. There are no vibrations, which would spread the threshold, and no spin–orbit coupling, which would lower it for a heavy open-shell atom. It isn't the ion energy at which sputtering begins, since an ion passes on only part of its energy, and that has to be turned outwards.", "check_against_measurements": "Three thresholds in r²SCAN were checked against electron-beam damage. A threshold's largest part is the energy to free an atom, which was checked by 24 elements' cohesive energies, without zero-point or spin–orbit terms. In r²SCAN those are a mean of 0.36 eV (6%) off, and the differences between elements 0.51 eV (25%), of which 94% have the right sign. The three thresholds meet the marks that were set beforehand, but those differences miss theirs, of 20%, so a comparison between elemental solids is rough. Cu's own cohesive energy is 3.86 eV, 10.7% over the measured one (Kittel, 2005). Its bonds to other elements weren't checked.", "slab": "Cu₈₀Cl₈, over 101 Å². The slab was cut from the bulk crystal, with 5 atomic layers. The lowest 2 are held at the bulk's places. The modified layer is the lowest, in r²SCAN+rVV10 in our DFT code, of those that learned potentials proposed after 19,843 trial structures. A plasma leaves a layer that is less ordered, and often thicker. Its lattice is r²SCAN+rVV10's, from our DFT code. Its free atoms were relaxed in r²SCAN in VASP, to a largest force of 0.03 eV/Å.", "threshold_in_r²SCAN": {"eV": 6.17, "between_eV": [5.912, 6.237], "found": "where the spare energy vanishes, by interpolation", "the_Cu_leaves_just_above_it_as": "CuCl₂"}, "doubts": ["Some of these results are doubtful; see the notes after them."], "the_kicked_atoms": {"about": "In r²SCAN, before the kick. Bonds are judged by distance, up to 1.25 times the covalent radii's sum, but none is counted between a compound's cations, and only one for an H on a non-metal. Bader's charges scatter by about 0.1 e between like atoms.", "kicked_mass_Da": 63.5, "depth_of_the_Cu_under_the_highest_atom_Å": 1.66, "bonds_to_the_rest_Å": {"Cu–Cu": [2.52, 2.52, 2.52, 2.52, 2.53, 2.53, 2.54, 2.54], "Cu–Cl": [2.44, 2.44]}, "in_the_way": "Going straight, a kicked Cu would pass 1.78 Å from Cl 87. They're 2.43 Å apart at rest, and their covalent radii sum to 2.34. That atom is carried off too.", "Bader_charges_e": {"the_kicked_Cu": 0.25, "mean_of_the_atoms_that_hold_it": {"Cl": -0.53, "Cu": 0.13}}}, "frozen_removal_energy": {"about": "The energy to take the kicked atoms far away with every atom frozen, theirs and the slab's, as single points on the r²SCAN structure. The slab and the free atoms are each neutral, and each the lowest that a few starting spins led to. The other methods start from r²SCAN's electronic states, and only rVV10 has long-range dispersion. Nothing relaxes, so it's more than a desorption energy.", "eV": {"r²SCAN": 4.24, "r²SCAN+rVV10": 4.55, "PBEsol": 4.57, "RPBE": 3.01}, "the_methods": "agree that it costs energy", "spread_eV": 1.56, "spread_%_of_r²SCAN's": 36.9, "moments_in_r²SCAN_μB": {"free Cu": 1, "the slab that is left": 0.02}}, "the_slowest_flight_that_left": {"about": "The rise, the kinetic energy and the pull are along the normal, for the centre of mass of the kicked atoms with any ligands that hung on them, less any that have broken away. Their moment is that within the PAW spheres, which hold only part of it.", "columns": ["fs", "rise_Å", "kinetic_energy_eV", "the_cell's_potential_energy_eV", "pull_back_eV_per_Å", "moment_μB"], "rows": [[13.53, 0.58, 5.57, 0.65, 2.2, 0.0], [24.96, 1.02, 4.46, 1.37, 2.28, 0.0], [40.33, 1.56, 3.72, 1.18, 0.53, 0.0], [53.88, 2.01, 3.47, 1.67, 0.74, 0.0], [70.95, 2.54, 3.02, 2.66, 1.12, 0.0], [89.69, 3.08, 2.34, 3.13, 1.39, 0.0], [107.72, 3.52, 1.61, 3.21, 1.78, 0.0], [136.91, 4.06, 0.87, 3.58, -0.01, 0.0], [163.32, 4.56, 1.6, 4.3, -0.22, 0.0], [189.18, 5.07, 0.76, 4.99, 2.93, 0.0]], "hardest_pull_eV_per_Å": 3.07, "at_a_rise_of_Å": 5.13, "as_CuCl₂_comes_clear": {"angle_from_the_normal_deg": 4, "kinetic_energy_of_its_sideways_motion_eV": 0.0, "kinetic_energy_of_its_rotation_and_vibration_eV": 1.11, "kinetic_energy_of_the_slab_eV": 0.17, "largest_move_of_an_atom_of_the_slab_Å": 0.39}}, "least_energy_of_a_particle_that_could_give_the_kick": {"about": "By the kinematics of one elastic head-on collision, from the r²SCAN threshold. They hold only for one direct hit from behind the atom, as by an electron that has crossed a thin foil, and aren't thresholds for a plasma's ions.", "an_ion_eV": {"He": 27.7, "Ne": 8.43, "Ar": 6.51, "Kr": 6.29, "Xe": 7.02}, "an_electron_keV": 155.0}, "tests_of_the_method": {"The frozen removal energy in r²SCAN on a Γ-centred 3×3 mesh": {"eV": 4.28, "difference_eV": 0.04, "difference_%": 1.0}}, "structure": {"about": "In Å, with atoms counted from 0.", "cell": [[10.07, 0.0, 0.0], [0.0, 10.07, 0.0], [0.0, 0.0, 22.8]], "symbols": ["Cu", "Cu", "Cu", "Cu", "Cu", "Cu", "Cu", "Cu", "Cu", "Cu", "Cu", "Cu", "Cu", "Cu", "Cu", "Cu", "Cu", "Cu", "Cu", "Cu", "Cu", "Cu", "Cu", "Cu", "Cu", "Cu", "Cu", "Cu", "Cu", "Cu", "Cu", "Cu", "Cu", "Cu", "Cu", "Cu", "Cu", "Cu", "Cu", "Cu", "Cu", "Cu", "Cu", "Cu", "Cu", "Cu", "Cu", "Cu", "Cu", "Cu", "Cu", "Cu", "Cu", "Cu", "Cu", "Cu", "Cu", "Cu", "Cu", "Cu", "Cu", "Cu", "Cu", "Cu", "Cu", "Cu", "Cu", "Cu", "Cu", "Cu", "Cu", "Cu", "Cu", "Cu", "Cu", "Cu", "Cu", "Cu", "Cu", "Cu", "Cl", "Cl", "Cl", "Cl", "Cl", "Cl", "Cl", "Cl"], "positions": [[1.259, 1.259, 2.0], [1.259, 3.776, 2.0], [1.259, 6.294, 2.0], [1.259, 8.811, 2.0], [3.776, 1.259, 2.0], [3.776, 3.776, 2.0], [3.776, 6.294, 2.0], [3.776, 8.811, 2.0], [6.294, 1.259, 2.0], [6.294, 3.776, 2.0], [6.294, 6.294, 2.0], [6.294, 8.811, 2.0], [8.811, 1.259, 2.0], [8.811, 3.776, 2.0], [8.811, 6.294, 2.0], [8.811, 8.811, 2.0], [2.518, 2.518, 3.78], [2.518, 5.035, 3.78], [2.518, 7.552, 3.78], [2.518, 0.0, 3.78], [5.035, 2.518, 3.78], [5.035, 5.035, 3.78], [5.035, 7.552, 3.78], [5.035, 0.0, 3.78], [7.552, 2.518, 3.78], [7.552, 5.035, 3.78], [7.552, 7.552, 3.78], [7.552, 0.0, 3.78], [0.0, 2.518, 3.78], [0.0, 5.035, 3.78], [0.0, 7.552, 3.78], [0.0, 0.0, 3.78], [3.776, 3.776, 5.58], [3.776, 6.294, 5.58], [3.776, 8.811, 5.58], [3.776, 1.259, 5.58], [6.294, 3.776, 5.58], [6.293, 6.294, 5.58], [6.294, 8.811, 5.58], [6.294, 1.259, 5.58], [8.811, 3.776, 5.58], [8.811, 6.294, 5.58], [8.811, 8.811, 5.58], [8.811, 1.259, 5.58], [1.259, 3.776, 5.58], [1.259, 6.294, 5.58], [1.259, 8.811, 5.58], [1.259, 1.259, 5.58], [5.035, 5.035, 7.393], [5.035, 7.552, 7.411], [5.035, 0.0, 7.393], [5.035, 2.517, 7.411], [7.552, 5.035, 7.411], [7.552, 7.552, 7.393], [7.552, 0.0, 7.411], [7.552, 2.517, 7.393], [0.0, 5.035, 7.393], [0.0, 7.552, 7.411], [0.0, 0.0, 7.393], [0.0, 2.517, 7.411], [2.518, 5.035, 7.411], [2.518, 7.552, 7.394], [2.517, 0.0, 7.411], [2.518, 2.517, 7.393], [6.294, 6.293, 9.205], [6.293, 8.811, 9.205], [6.293, 1.259, 9.205], [6.293, 3.776, 9.205], [8.811, 6.294, 9.205], [8.811, 8.811, 9.206], [8.811, 1.258, 9.205], [8.811, 3.776, 9.205], [1.259, 6.294, 9.206], [1.259, 8.811, 9.205], [1.259, 1.259, 9.205], [1.259, 3.776, 9.205], [3.776, 6.293, 9.205], [3.776, 8.811, 9.205], [3.776, 1.259, 9.205], [3.776, 3.776, 9.205], [2.517, 5.034, 10.867], [7.552, 10.071, 10.867], [7.554, 5.036, 10.867], [5.036, 2.518, 10.867], [10.07, 2.517, 10.867], [0.0, 7.554, 10.867], [2.518, 0.0, 10.867], [5.036, 7.553, 10.867]], "held_atoms": [0, 1, 2, 3, 4, 5, 6, 7, 8, 9, 10, 11, 12, 13, 14, 15, 16, 17, 18, 19, 20, 21, 22, 23, 24, 25, 26, 27, 28, 29, 30, 31], "kicked_atoms": [64], "direction_of_the_kick": [0, 0, 1], "moves_of_over_0.2_Å_by_the_end_of_the_trial_at_6.237_eV": {"Cu 64": [-0.06, -0.06, 5.21], "Cu 65": [-0.03, -0.25, 0.09], "Cu 67": [0.03, 0.25, 0.09], "Cu 68": [-0.25, -0.03, 0.09], "Cu 76": [0.25, 0.03, 0.09], "Cl 80": [0.19, 0.21, -0.03], "Cl 81": [-0.21, -0.19, -0.03], "Cl 82": [-0.03, -0.01, 2.81], "Cl 83": [0.21, 0.19, -0.03], "Cl 84": [-0.25, 0.25, 0.16], "Cl 85": [-0.19, -0.21, -0.03], "Cl 86": [0.25, -0.25, 0.16], "Cl 87": [-0.01, -0.03, 2.81]}}, "notes_on_the_results": {"doubts": ["That usually means that the fragment still shares charge with the slab, which r²SCAN exaggerates. Any further loss to the slab is neglected."]}, "run_times": ["r²SCAN relaxation in VASP (88 atoms): 4,008 s on 32 vCPUs (Intel Xeon).", "single point in VASP (r²SCAN), 6 runs (85 to 88 atoms): 401 to 2,445 s each on 32 vCPUs (AMD EPYC, Intel Xeon).", "single points of a free atom or molecule in VASP, in several spin states (r²SCAN), 3 runs (1 to 3 atoms): 79 to 469 s each on 16 vCPUs (AMD EPYC).", "a leg of a r²SCAN trajectory in VASP, 9 runs (88 atoms): 2,042 to 6,261 s each on 32 vCPUs (AMD EPYC, Intel Xeon).", "single points in VASP (r²SCAN, r²SCAN+rVV10, PBEsol, RPBE), 2 runs (87 to 88 atoms): 685 to 1,133 s each on 32 vCPUs (AMD EPYC).", "single points of a free atom or molecule in VASP, in several spin states (r²SCAN, r²SCAN+rVV10, PBEsol, RPBE) (1 atoms): 105 s on 16 vCPUs (AMD EPYC).", "r²SCAN single point in VASP, with Bader's charges by critic2 (88 atoms): 491 s on 32 vCPUs (AMD EPYC)."]}